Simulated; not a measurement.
{"series": "Knocking Si, kicked with any ligands of its own, off β-Si₃N₄(0001) with 6.0 NH₂ and 6.0 NH per nm², along the normal, after a modification (NH₂ replaced by F)", "what_changes": "the coverage, and with it the site", "about": "These values are gathered from the members' own records, and the series may have further members that aren't given here. A pair of members is compared in the methods that have both. The methods disagree on it if two put it in opposite orders, each by more than any stated margin, and it's otherwise too close to tell if one is within that margin. Signs are counted likewise. A percentage is null where the mean size is within the margin. Agreement between methods doesn't show that they're right.", "quantities": [{"quantity": "the least kick that takes it off, in eV", "methods_and_checks": ["Molecular dynamics in r²SCAN in VASP, on few k-points, with each threshold found to within 3%. Where surfaces are compared, each has one site, chosen for its few bonds to the host, and beside a foreign atom if any is. It needn't be the easiest site. A group's atoms all get the same velocity, and the threshold for a recoil of just one of them could be quite different. A sample was searched again in other functionals. Three thresholds in r²SCAN were checked against electron-beam damage. A threshold's largest part is the energy to free an atom, which was checked by 24 elements' cohesive energies, without zero-point or spin–orbit terms. In r²SCAN those are a mean of 0.36 eV (6%) off, and the differences between elements 0.51 eV (25%), of which 94% have the right sign. The three thresholds meet the marks that were set beforehand, and those differences miss theirs, of 20%. Neither check has a surface of this sort, so it's unchecked."], "members": [{"member": "none: Si(NH₂) from atom 84, with 3 bonds to N", "note": "After a weaker kick it comes back while moving fast sideways, and might then bounce off.", "r²SCAN": 21.5}, {"member": "1 in the cell, or 0.7 per nm²: SiF from atom 104, with 3 bonds to N", "note": "A weaker kick tears the group apart, so this doesn't show how strongly its leading atom is held. Its own record lists doubts.", "r²SCAN": 21.2}]}, {"quantity": "the frozen removal energy, in eV", "methods_and_checks": ["In VASP, on few k-points. The energy to take the kicked atoms far away with every atom frozen, theirs and the slab's, as single points on the r²SCAN structure. The slab and the free atoms are each neutral, and each the lowest that a few starting spins led to. The other methods start from r²SCAN's electronic states, and only rVV10 has long-range dispersion. Nothing relaxes, so it's more than a desorption energy. It can't be measured."], "members": [{"member": "none: Si(NH₂) from atom 84, with 3 bonds to N", "r²SCAN": 12.71, "r²SCAN+rVV10": 13.03, "PBEsol": 12.95, "RPBE": 11.32, "HSE06": 12.89}, {"member": "1 in the cell, or 0.7 per nm²: SiF from atom 104, with 3 bonds to N", "note": "Its own record lists doubts.", "r²SCAN": 13.16, "r²SCAN+rVV10": 13.41, "PBEsol": 13.34, "RPBE": 11.81, "HSE06": 13.31}], "agreement": {"margin": 0.1, "all methods": {"on_each_member's_sign": {"agree": 2, "disagree": 0}, "on_each_pair's_order": {"agree": 1, "disagree": 0}}, "r²SCAN+rVV10 against r²SCAN": {"on_each_member's_sign": {"agree": 2, "disagree": 0}, "on_each_pair's_order": {"agree": 1, "disagree": 0}, "mean_difference": 0.285, "mean_absolute_difference_as_percent_of_the_mean_size": 2.2, "mean_absolute_difference_in_changes_between_members_as_percent_of_their_mean_size": 15.6}, "PBEsol against r²SCAN": {"on_each_member's_sign": {"agree": 2, "disagree": 0}, "on_each_pair's_order": {"agree": 1, "disagree": 0}, "mean_difference": 0.21, "mean_absolute_difference_as_percent_of_the_mean_size": 1.6, "mean_absolute_difference_in_changes_between_members_as_percent_of_their_mean_size": 13.3}, "RPBE against r²SCAN": {"on_each_member's_sign": {"agree": 2, "disagree": 0}, "on_each_pair's_order": {"agree": 1, "disagree": 0}, "mean_difference": -1.37, "mean_absolute_difference_as_percent_of_the_mean_size": 10.6, "mean_absolute_difference_in_changes_between_members_as_percent_of_their_mean_size": 8.9}, "HSE06 against r²SCAN": {"on_each_member's_sign": {"agree": 2, "disagree": 0}, "on_each_pair's_order": {"agree": 1, "disagree": 0}, "mean_difference": 0.165, "mean_absolute_difference_as_percent_of_the_mean_size": 1.3, "mean_absolute_difference_in_changes_between_members_as_percent_of_their_mean_size": 6.7}}}]}